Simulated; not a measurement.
{"formula": "CuCrO3", "space_group": "P-1", "property": "magnetocrystalline anisotropy and orbital moments", "method": {"name": "r²SCAN with spin–orbit coupling, by second variation with a local stand-in for r²SCAN's exchange–correlation kernel in the spins' response", "program": "dft", "known_error": "On insulators with first-row d³ or high-spin d⁵ ions in our tests, it missed the measured anisotropy by up to 0.35 meV per magnetic atom."}, "notes": ["These values belong to the calculated collinear order, which may well not be the real one, and another order would have others.", "The finest k-mesh has 3,640 points, with 66 empty bands and a smearing of 0.1 eV.", "In the calculated order, spins are opposed in all of the Cr–Cu pairs at 2.78 Å and in none of the Cu–Cu pairs at 2.81 Å. The real crystal's pattern can be another.", "An element's sites are numbered as they come in the structure.", "The remaining notes are on the crystal's structure and ground state.", "In our tests on ten oxides and oxychlorides of divalent Cu, the gap in r²SCAN with a U missed measured ones by 0.4 eV on average, and was from 1.0 too narrow to 0.4 too wide.", "r²SCAN+U can choose the wrong magnetic order, or give one to a crystal that really has none."], "caution": "Some of these results are doubtful; see the notes after them.", "values": {"anisotropy_constant_MJ_per_m3": null}, "structure": {"cell": {"a": 2.97, "b": 5.472, "c": 6.975, "alpha": 69.21, "beta": 72.76, "gamma": 79.63}, "sites": [["Cu", "2i", 0.2241, 0.307, 0.1609], ["Cr", "2i", 0.2276, 0.289, 0.6789], ["O", "2i", 0.062, 0.6914, 0.0567], ["O", "2i", 0.2604, 0.9309, 0.2947], ["O", "2i", 0.3538, 0.428, 0.378]], "relaxed_in": "r²SCAN+U (U = 3 eV on Cu and 1 eV on Cr)", "starting_structure": "a calculated one from the Alexandria database"}, "ground_state": {"method": "r²SCAN+U", "program": "dft", "energy_above_hull_meV_per_atom": 85, "magnetic_order": "ferrimagnetic", "kind_of_order_is_decided_in_this_method": false}, "notes_on_the_results": {"notes": ["None of the figures below is given as a value, since r²SCAN loses the gap that the crystal has in its ground state.", "Spin–orbit coupling is added to the collinear state by second variation. In r²SCAN the spin moments within atomic spheres are Cu −0.61, Cr 1.61, O1 −0.21, O2 −0.14, O3 −0.08 μB. This calculation leaves out the U, so its moments and gap differ from the ground state's. The net spin moment gives μ₀M = 0.23 T. The magnetic atoms are taken to be those of Cu and Cr.", "The easiest direction comes out as [−0.69 1 −0.92]. Spins along [−0.05 1 0.44] cost 0.051 meV per magnetic atom more, and along [1 0.07 −0.22], the hardest, 0.191. The barrier between the first two is K = 0.322 MJ/m³, to within about 0.002 from the k-points and their smearing.", "Orbital moments within atomic spheres, in second variation, with the spins along [−0.69 1 −0.92] and then along [−0.05 1 0.44], and positive where parallel to the atom's spin: Cu 0.030 and 0.030; Cr −0.030 and −0.019 μB.", "The remaining notes are on the crystal's structure and ground state.", "Another structure of this formula, one from Alexandria in space group R-3, lies 16 meV per atom below the crystal.", "The magnetic order is undecided, since the lowest states are too close to rank with confidence."]}, "run_times": {"this_property": ["r²SCAN single point with force-theorem magnetic anisotropy, 3 runs (10 atoms, spin-polarised): from 38 s (180 k-points) to 4.7 min (455 k-points, 3,640-point k-mesh for the non-self-consistent bands) on 16 vCPUs (Intel Xeon), summing to 6.9 min.", "pymatgen, Ewald sums of magnetic dipoles: 1 s on 4 vCPUs (Intel Xeon).", "Together these used 1.8 vCPU-hours."]}}